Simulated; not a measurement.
{"formula": "YZr5O12", "space_group": "P1", "property": "electric field gradients and quadrupole couplings", "method": {"name": "r²SCAN", "program": "dft", "known_error": "In our tests on 74 crystals, none a known magnet or with a U, 83 quadrupole couplings lay typically 10% from the measured ones, but small ones can be far off, and in four salts with nearly degenerate d orbitals Fe's Mössbauer splittings were mostly 1.6 to 3 times too large."}, "notes": ["The gradients are for atoms at rest. Vzz is the tensor's principal value of largest size. A coupling is the size of eQVzz/h, for the isotope's tabulated quadrupole moment Q (Stone, IAEA, INDC(NDS)-0833, 2021). A site's number counts its element's sites in the structure's order.", "The gradients are those of the magnetic state, whose order, uneven filling of the orbitals or slight distortion can give a site a gradient or an asymmetry that the structure's symmetry forbids. Where it makes a site's atoms differ, the largest is given. An NQR line leaves out the hyperfine field of that order, which would split it.", "The remaining notes are on the crystal's structure and ground state.", "Where the moments lie on non-metals, the gap in r²SCAN can be far narrower than a hybrid functional's.", "r²SCAN can choose the wrong magnetic order, or give one to a crystal that really has none."], "caution": "Some of these results are doubtful; see the notes after them.", "values": {"sites": {"Y": {"Vzz_1e21_V_per_m2": -8.68, "asymmetry": 0.2}, "Zr1": {"Vzz_1e21_V_per_m2": 3.6, "asymmetry": 0.56, "isotope": "91Zr", "quadrupole_coupling_size_MHz": 15.3, "highest_NQR_line_MHz": 4.35}, "Zr2": {"Vzz_1e21_V_per_m2": 8.12, "asymmetry": 0.16, "isotope": "91Zr", "quadrupole_coupling_size_MHz": 34.5, "highest_NQR_line_MHz": 10.3}, "Zr3": {"Vzz_1e21_V_per_m2": -9.61, "asymmetry": 0.15, "isotope": "91Zr", "quadrupole_coupling_size_MHz": 40.9, "highest_NQR_line_MHz": 12.2}, "Zr4": {"Vzz_1e21_V_per_m2": -8.33, "asymmetry": 0.53, "isotope": "91Zr", "quadrupole_coupling_size_MHz": 35.5, "highest_NQR_line_MHz": 10.1}, "Zr5": {"Vzz_1e21_V_per_m2": 3.9, "asymmetry": 0.95, "isotope": "91Zr", "quadrupole_coupling_size_MHz": 16.6, "highest_NQR_line_MHz": 4.42}, "O1": {"Vzz_1e21_V_per_m2": 2.01, "asymmetry": 0.59, "Vzz_axis": "towards a neighbouring Zr", "isotope": "17O", "quadrupole_coupling_size_MHz": 1.24, "highest_NQR_line_MHz": 0.352}, "O2": {"Vzz_1e21_V_per_m2": 1.87, "asymmetry": 0.19, "Vzz_axis": "towards a neighbouring Zr", "isotope": "17O", "quadrupole_coupling_size_MHz": 1.15, "highest_NQR_line_MHz": 0.344}, "O3": {"Vzz_1e21_V_per_m2": -1.25, "asymmetry": 0.56, "Vzz_axis": "at 22° to its shortest bond (to Zr)", "isotope": "17O", "quadrupole_coupling_size_MHz": 0.777, "highest_NQR_line_MHz": 0.221}, "O4": {"Vzz_1e21_V_per_m2": -1.61, "asymmetry": 0.21, "Vzz_axis": "at 32° to its shortest bond (to Zr)", "isotope": "17O", "quadrupole_coupling_size_MHz": 0.998, "highest_NQR_line_MHz": 0.297}, "O5": {"Vzz_1e21_V_per_m2": 11.3, "asymmetry": 0.44, "Vzz_axis": "towards a neighbouring O", "isotope": "17O", "quadrupole_coupling_size_MHz": 6.99, "highest_NQR_line_MHz": 2.03}, "O6": {"Vzz_1e21_V_per_m2": 2.02, "asymmetry": 0.72, "Vzz_axis": "at 36° to its shortest bond (to Zr)", "isotope": "17O", "quadrupole_coupling_size_MHz": 1.25, "highest_NQR_line_MHz": 0.346}, "O7": {"Vzz_1e21_V_per_m2": -2.21, "asymmetry": 0.25, "Vzz_axis": "at 62° to its shortest bond (to Zr)", "isotope": "17O", "quadrupole_coupling_size_MHz": 1.37, "highest_NQR_line_MHz": 0.405}, "O8": {"Vzz_1e21_V_per_m2": 11.5, "asymmetry": 0.27, "Vzz_axis": "at 74° to its shortest bond (to Zr)", "isotope": "17O", "quadrupole_coupling_size_MHz": 7.11, "highest_NQR_line_MHz": 2.1}, "O9": {"Vzz_1e21_V_per_m2": -1.61, "asymmetry": 0.57, "Vzz_axis": "at 56° to its shortest bond (to Zr)", "isotope": "17O", "quadrupole_coupling_size_MHz": 0.996, "highest_NQR_line_MHz": 0.283}, "O10": {"Vzz_1e21_V_per_m2": 1.67, "asymmetry": 0.21, "Vzz_axis": "at 82° to its shortest bond (to Zr)", "isotope": "17O", "quadrupole_coupling_size_MHz": 1.03, "highest_NQR_line_MHz": 0.308}, "O11": {"Vzz_1e21_V_per_m2": -2.1, "asymmetry": 0.98, "isotope": "17O", "quadrupole_coupling_size_MHz": 1.3, "highest_NQR_line_MHz": 0.346}, "O12": {"Vzz_1e21_V_per_m2": -1.42, "asymmetry": 0.96, "Vzz_axis": "at 22° to its shortest bond (to Zr)", "isotope": "17O", "quadrupole_coupling_size_MHz": 0.877, "highest_NQR_line_MHz": 0.234}}}, "structure": {"cell": {"a": 5.208, "b": 6.372, "c": 7.371, "alpha": 107.68, "beta": 90.59, "gamma": 113.01}, "sites": [["Y", "1a", 0, 0, 0], ["Zr", "1a", 0.0631, 0.0391, 0.5143], ["Zr", "1a", 0.346, 0.7063, 0.1787], ["Zr", "1a", 0.3553, 0.6761, 0.6393], ["Zr", "1a", 0.6889, 0.318, 0.839], ["Zr", "1a", 0.6961, 0.3375, 0.3588], ["O", "1a", 0.0029, 0.6427, 0.9738], ["O", "1a", 0.0753, 0.6946, 0.4027], ["O", "1a", 0.2668, 0.974, 0.7522], ["O", "1a", 0.2939, 0.0556, 0.2571], ["O", "1a", 0.3798, 0.399, 0.0015], ["O", "1a", 0.453, 0.3384, 0.6125], ["O", "1a", 0.5006, 0.5799, 0.3836], ["O", "1a", 0.532, 0.7352, 0.9198], ["O", "1a", 0.7491, 0.9858, 0.3006], ["O", "1a", 0.7742, 0.0038, 0.7105], ["O", "1a", 0.804, 0.2677, 0.0912], ["O", "1a", 0.9709, 0.3797, 0.5941]], "relaxed_in": "r²SCAN", "starting_structure": "a calculated one from the Alexandria database"}, "ground_state": {"method": "r²SCAN", "program": "dft", "energy_above_hull_meV_per_atom": 87, "magnetic_order": "ferromagnetic"}, "notes_on_the_results": {"notes": ["By Löwdin's projections, O5's p orbital along the axis of Vzz holds 1.39 electrons, and the two across it 1.71 each on average; O7's p orbital along the axis of Vzz holds 1.71 electrons, and the two across it 1.64 each on average; O8's p orbital along the axis of Vzz holds 1.38 electrons, and the two across it 1.71 each on average. These counts move charge from anions to cations, so they compare only between sites with like neighbours, and to about 0.03 electron. In our tests such counts followed large changes of a gradient, but not always those of about 10%.", "Where the asymmetry is near 1, Vzz's sign and axis say little.", "The remaining notes are on the crystal's structure and ground state.", "The crystal's relaxation began in space group C2 with 18 atoms in the primitive cell, and didn't keep that symmetry."]}, "run_times": {"this_property": ["r²SCAN single point with electric field gradients (72 atoms, 64 k-points, spin-polarised): 7.4 min on 16 vCPUs (AMD EPYC).", "r²SCAN single point (72 atoms, 64 k-points, spin-polarised): 10 min on 16 vCPUs (AMD EPYC).", "Together these used 4.8 vCPU-hours."]}}